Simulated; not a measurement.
{"formula": "CdAl4S7", "space_group": "Pmn2_1", "property": "refractive index and optical absorption", "method": {"name": "r²SCAN+rVV10 by independent particles, moved to HSE06's gap, without excitons, local fields, phonons or spin–orbit coupling", "program": "dft", "known_error": "In our tests on 54 crystals with direct gaps over 1.2 eV, it missed the refractive index measured below the gap by 3% on average, while Abbe numbers were about a quarter too high, and absorption near the edge was often only half the measured."}, "notes": ["The onsets share the error of HSE06's gap. In our tests on 150 semiconductors to which it gave 1 to 4 eV, HSE06 missed the measured gap by 0.3 eV on average, and was up to about 1 eV too narrow in ionic ones.", "The remaining notes are on the crystal's structure and ground state.", "The gap in r²SCAN+rVV10 is typically 20 to 30% too narrow, by our tests."], "structure": {"cell": {"a": 15.291, "b": 6.458, "c": 6.088}, "sites": [["Cd", "2a", 0, 0.1551, 0], ["Al", "4b", 0.125, 0.6701, 0.0885], ["Al", "4b", 0.2429, 0.8281, 0.5597], ["S", "2a", 0, 0.7832, 0.9252], ["S", "4b", 0.119, 0.6999, 0.4455], ["S", "4b", 0.1371, 0.3465, 0.9447], ["S", "4b", 0.2426, 0.8386, 0.9378]], "relaxed_in": "r²SCAN+rVV10", "starting_structure": "a calculated one from the Alexandria database"}, "values": {"refractive_index_at_long_wavelengths": 2.06, "electronic_permittivity": 4.25, "refractive_index_at_589_nm": 2.13, "refractive_index_at_589_nm_by_polarisation": {"along a": 2.18, "along b": 2.13, "along c": 2.08}, "birefringence_at_long_wavelengths": 0.08, "birefringence_at_589_nm": 0.096, "abbe_number": 21, "onset_of_direct_absorption_at_1_per_μm_eV": 4.04, "onset_above_band_gap_eV": 0.23, "onset_of_direct_absorption_at_10_per_μm_eV": 4.32, "direct_absorption_at_589_nm_per_μm": 0, "efficiency_of_an_ideal_solar_cell_0.5_μm_thick_by_direct_absorption_percent": 0.0}, "ground_state": {"method": "r²SCAN+rVV10", "program": "dft", "energy_above_hull_meV_per_atom": 89, "magnetic_order": "none"}, "notes_on_the_results": {"notes": ["Every transition is moved up by 0.70 eV, which makes the least direct gap 3.92 eV, as in HSE06. The band gap in HSE06 is 3.81 eV, and without phonons nothing is absorbed between the two.", "The transition across r²SCAN+rVV10's least direct gap, at Γ, is weak: its Kane energy 2|p|²/m is 0.98 eV, as a mean over polarisations (2.9 along a, 0.00 along b and 0.00 along c). That is summed over the 2 transitions within about 0.03 eV of the lowest. The first transition at that point whose mean Kane energy is 1 eV or more lies 0.20 eV higher.", "Some polarisation reaches 1 per μm at 3.94 eV, and at 4.16 eV all of them do, a spread of 0.22 eV. By axis, it is first reached at 3.94 eV along a, 4.13 eV along b and 4.16 eV along c.", "Up to 11 eV, the mean ε₂, smoothed by 0.1 eV, has peaks of 1.4 at 4.4 eV and 7.6 at 7.9 eV."]}, "run_times": {"this_property": ["HSE06 single point with band energies (24 atoms, 12 k-points, bands at 9 k-points): 48 s on 16 vCPUs (Intel Xeon).", "r²SCAN+rVV10 single point with independent-particle optics (24 atoms, 32 k-points, 16-point k-mesh for the optics, 183 bands, k·p interpolation between the k-points): 2.6 min on 4 vCPUs (Intel Xeon).", "r²SCAN+rVV10 single point with independent-particle optics (24 atoms, 32 k-points, 1 k-point for the optics, 48 empty bands): 96 s on 4 vCPUs (Intel Xeon).", "Together these used 30 vCPU-minutes."]}}